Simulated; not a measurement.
{"formula": "Ca3V2Si3O12", "space_group": "P-1", "property": "phonon spectrum", "method": {"name": "harmonic phonons by finite displacements in r²SCAN+U", "program": "The DFT code for the forces and phonopy 4.13 for the dynamical matrices, with our own scripts for the force constants, their interpolation and the sums", "known_error": "In our tests of r²SCAN on magnetic insulators, mostly with a U, the highest optical frequency at Γ, without any longitudinal shift, was typically 1% from the measured one and at worst 35% (17 crystals), and the entropy, which lacks the spins' part, up to 22% too low (4). Those tests had phonopy's usual interpolation, and not this one, which hasn't been tested against measurement. It's least sure for the softest sound waves, which it can make too stiff or too soft, and so for the displacements, above all in layers, chains or molecules."}, "notes": ["The force constants are from frozen waves at 2 distinct wavevectors, on a superlattice that is at least 12 Å across.", "The LO–TO splitting is from Born charges and ε∞ found by perturbation theory with PBEsol+U, on the crystal as relaxed in PBEsol+U, with a U of 2.4 eV on V, so the longitudinal modes and the highest frequency are less sure than the rest.", "The sums over the modes are given whether or not the crystal survives to each temperature, and leave out anharmonicity, thermal expansion and the spins' part.", "An instability between the calculated wavevectors could be missed, as could a weak one to a uniform strain.", "The Debye temperature is that of a Debye spectrum with the same mean frequency, and can lie far from the usual one, which rests on the sound waves.", "Wavevectors q are in the reciprocal axes of the conventional cell.", "The remaining notes are on the crystal's structure and ground state.", "In our tests on oxides, the gap in r²SCAN with a U missed measured ones by 0.5 eV on average, and was about as often too wide as too narrow.", "r²SCAN+U can choose the wrong magnetic order, or give one to a crystal that really has none.", "With a U, an order of the d orbitals can distort a crystal far more than it really does."], "caution": "Some of these results are doubtful; see the notes after them.", "structure": {"cell": {"a": 10.438, "b": 10.456, "c": 10.463, "alpha": 109.35, "beta": 109.55, "gamma": 109.42}, "sites": [["Ca", "2i", 0.1234, 0.2468, 0.3733], ["Ca", "2i", 0.1233, 0.3751, 0.7495], ["Ca", "2i", 0.2504, 0.874, 0.6253], ["Ca", "2i", 0.2517, 0.3761, 0.1258], ["Ca", "2i", 0.3763, 0.1261, 0.2513], ["Ca", "2i", 0.3756, 0.7499, 0.1254], ["V", "1a", 0, 0, 0], ["V", "1b", 0, 0, 0.5], ["V", "1c", 0, 0.5, 0], ["V", "1d", 0.5, 0, 0], ["V", "1e", 0.5, 0.5, 0], ["V", "1f", 0.5, 0, 0.5], ["V", "1g", 0, 0.5, 0.5], ["V", "1h", 0.5, 0.5, 0.5], ["Si", "2i", 0.1247, 0.7499, 0.8754], ["Si", "2i", 0.125, 0.8757, 0.2509], ["Si", "2i", 0.2504, 0.1249, 0.8754], ["Si", "2i", 0.2499, 0.6251, 0.3752], ["Si", "2i", 0.3749, 0.6248, 0.7495], ["Si", "2i", 0.3755, 0.2503, 0.625], ["O", "2i", 0.0085, 0.2028, 0.1152], ["O", "2i", 0.0091, 0.3028, 0.8914], ["O", "2i", 0.0864, 0.7022, 0.6951], ["O", "2i", 0.0877, 0.8851, 0.3941], ["O", "2i", 0.1063, 0.6166, 0.4102], ["O", "2i", 0.1085, 0.9906, 0.697], ["O", "2i", 0.1162, 0.6078, 0.914], ["O", "2i", 0.118, 0.0106, 0.2067], ["O", "2i", 0.1944, 0.4908, 0.6067], ["O", "2i", 0.195, 0.2033, 0.5877], ["O", "2i", 0.2034, 0.5874, 0.1947], ["O", "2i", 0.2035, 0.1161, 0.009], ["O", "2i", 0.2956, 0.4906, 0.3837], ["O", "2i", 0.2974, 0.305, 0.9126], ["O", "2i", 0.305, 0.8925, 0.0084], ["O", "2i", 0.3054, 0.9117, 0.2972], ["O", "2i", 0.383, 0.5864, 0.8921], ["O", "2i", 0.3839, 0.2973, 0.4914], ["O", "2i", 0.3933, 0.8031, 0.5093], ["O", "2i", 0.3945, 0.0886, 0.8856], ["O", "2i", 0.41, 0.8033, 0.7945], ["O", "2i", 0.412, 0.1066, 0.615], ["O", "2i", 0.4904, 0.3836, 0.2943], ["O", "2i", 0.4905, 0.6081, 0.1963]], "relaxed_in": "r²SCAN+U (U = 1 eV on V)", "starting_structure": "a calculated one from the Materials Project"}, "values": {"has_imaginary_modes": false, "highest_frequency_cm-1": 999, "optical_frequencies_at_gamma_cm-1": [135, 137, 138, 144, 144, 145, 150, 152, 155, 157, 158, 160, 164, 165, 167, 170, 170, 170, 171, 171, 173, 175, 177, 179, 181, 189, 189, 190, 192, 193, 195, 203, 207, 209, 210, 212, 212, 215, 216, 223, 223, 226, 227, 228, 229, 247, 248, 249, 249, 250, 250, 252, 253, 254, 257, 258, 259, 262, 264, 264, 265, 267, 268, 268, 269, 271, 273, 276, 277, 279, 286, 286, 290, 291, 297, 300, 300, 300, 302, 303, 303, 305, 308, 315, 316, 317, 317, 319, 319, 324, 328, 329, 333, 337, 338, 339, 340, 341, 341, 343, 343, 344, 345, 346, 349, 350, 352, 353, 355, 355, 358, 359, 364, 365, 369, 369, 371, 372, 373, 377, 378, 378, 378, 381, 382, 385, 387, 389, 410, 413, 417, 417, 419, 422, 428, 428, 431, 440, 441, 442, 442, 444, 446, 446, 448, 478, 479, 480, 482, 483, 486, 486, 487, 487, 488, 490, 494, 495, 497, 498, 500, 512, 524, 524, 528, 535, 537, 539, 543, 549, 550, 557, 558, 560, 563, 570, 572, 574, 576, 579, 597, 597, 600, 601, 603, 604, 604, 606, 642, 768, 777, 786, 789, 800, 805, 808, 813, 814, 815, 819, 820, 821, 823, 827, 831, 833, 836, 837, 838, 840, 842, 845, 845, 848, 852, 855, 858, 858, 859, 860, 864, 869, 869, 874, 876, 883, 886, 888, 892, 917, 921, 928, 935, 975, 996, 998, 999], "frequencies_at_zone_boundary_cm-1": {"q = (1/2, 1/2, 1/2)": [110, 110, 111, 111, 112, 112, 118, 119, 123, 123, 124, 124, 158, 159, 164, 165, 166, 167, 168, 168, 169, 169, 191, 192, 192, 192, 195, 196, 198, 198, 200, 200, 201, 201, 202, 203, 203, 203, 204, 204, 218, 218, 219, 219, 220, 220, 231, 231, 232, 232, 233, 233, 250, 250, 253, 254, 258, 259, 261, 261, 261, 265, 265, 265, 267, 269, 274, 274, 276, 276, 277, 278, 289, 291, 291, 292, 292, 293, 295, 295, 301, 301, 303, 304, 311, 311, 311, 312, 314, 315, 327, 327, 327, 328, 329, 330, 331, 332, 333, 333, 337, 337, 339, 339, 340, 341, 355, 355, 355, 357, 358, 360, 369, 370, 371, 372, 374, 375, 375, 376, 378, 378, 379, 381, 390, 390, 392, 392, 394, 395, 395, 396, 415, 416, 416, 417, 419, 420, 422, 422, 422, 423, 424, 424, 456, 457, 458, 459, 460, 460, 478, 478, 479, 480, 493, 493, 495, 496, 497, 497, 497, 498, 510, 510, 511, 512, 513, 513, 550, 552, 552, 552, 553, 554, 555, 556, 557, 558, 568, 568, 583, 585, 585, 585, 586, 587, 611, 612, 613, 613, 615, 616, 775, 778, 788, 798, 806, 810, 813, 814, 818, 818, 819, 821, 823, 824, 829, 831, 833, 833, 836, 837, 837, 841, 845, 846, 849, 850, 852, 853, 858, 858, 862, 863, 865, 866, 882, 884, 889, 889, 890, 892, 952, 952, 974, 974, 978, 980, 981, 982]}, "dispersion_cm-1": {"(ζ, 0, 0)": {"ζ = 0": [0, 0, 0, 135, 137, 139, 144, 144, 145, 150, 153, 155, 157, 158, 160, 164, 165, "…", 974, 975, 996, 998, 999], "ζ = 1/4*": [43, 48, 81, 121, 128, 135, 139, 139, 143, 147, 148, 149, 150, 159, 160, "…", 972, 976, 992, 996, 998], "ζ = 1/2*": [84, 85, 93, 93, 130, 133, 137, 140, 142, 143, 150, 151, 152, 153, 157, 159, "…", 963, 979, 982, 996, 998]}, "(0, ζ, 0)": {"ζ = 0": [0, 0, 0, 135, 137, 139, 144, 144, 145, 150, 154, 155, 157, 158, 160, 164, 165, "…", 975, 977, 996, 998, 999], "ζ = 1/4*": [43, 47, 80, 122, 128, 134, 139, 140, 143, 146, 148, 151, 151, 158, 159, "…", 974, 976, 992, 996, 999], "ζ = 1/2*": [85, 86, 91, 91, 130, 133, 137, 139, 142, 144, 150, 151, 153, 154, 157, "…", 964, 980, 982, 996, 999]}, "(0, 0, ζ)": {"ζ = 0": [0, 0, 0, 135, 137, 139, 144, 144, 145, 150, 152, 156, 157, 158, 160, 164, 165, "…", 973, 975, 996, 998, 999], "ζ = 1/4*": [43, 48, 80, 121, 131, 136, 137, 141, 144, 147, 147, 149, 152, 156, 158, "…", 971, 975, 991, 998, 999], "ζ = 1/2*": [85, 85, 94, 94, 132, 134, 138, 139, 144, 144, 149, 149, 153, 154, 156, "…", 961, 961, 979, 980, 997, 998]}}, "density_of_states": {"bin_width_cm-1": 50, "percent_of_modes": [0, 1, 4, 9, 9, 10, 11, 10, 6, 7, 4, 6, 2, 0, 0, 2, 8, 6, 1, 2]}, "mean_frequency_cm-1": 446, "mean_frequency_by_element_cm-1": {"Ca": 231, "V": 307, "Si": 573, "O": 491}, "debye_temperature_of_the_mean_frequency_K": 856, "widest_gap_cm-1": 126, "branch_groups": [{"branches": 192, "range_cm-1": [0, 642], "kinetic_energy_percent": {"O": 58, "Ca": 19, "V": 12, "Si": 11}}, {"branches": 48, "range_cm-1": [768, 999], "kinetic_energy_percent": {"O": 67, "Si": 32}}], "zero_point_energy_meV_per_atom": 83.0, "vibrational_free_energy_meV_per_atom": {"50 K": 83, "100 K": 82, "200 K": 77, "298 K": 65, "600 K": -4, "1000 K": -149}, "vibrational_entropy_J_per_K_mol_atoms": {"50 K": 0.4, "100 K": 2.3, "200 K": 8.5, "298 K": 14.5, "600 K": 28.5, "1000 K": 40.4}, "isochoric_heat_capacity_J_per_K_mol_atoms": {"50 K": 1.1, "100 K": 5.3, "200 K": 12.8, "298 K": 17.1, "600 K": 22.3, "1000 K": 23.9}, "isochoric_specific_heat_at_298_K_J_per_g_K": 0.687, "mean_on_site_force_constant_N_per_m": {"Ca": 147, "V": 333, "Si": 673, "O": 277}, "rms_displacement_along_one_axis_at_298_K_Å": {"Ca": 0.074, "V": 0.057, "Si": 0.057, "O": 0.071}, "rms_displacement_along_one_axis_at_0_K_Å": {"Ca": 0.046, "V": 0.036, "Si": 0.039, "O": 0.052}, "rms_displacement_by_axis_at_298_K_Å": {"Ca": {"a": 0.074, "b": 0.074, "c": 0.075}, "V": {"a": 0.058, "b": 0.057, "c": 0.057}, "Si": {"a": 0.057, "b": 0.057, "c": 0.057}, "O": {"a": 0.071, "b": 0.071, "c": 0.071}}}, "ground_state": {"method": "r²SCAN+U", "program": "dft", "energy_above_hull_meV_per_atom": 0, "magnetic_order": "ferromagnetic", "kind_of_order_is_decided_in_this_method": false}, "notes_on_the_results": {"notes": ["For the interpolation, each force constant, apart from the dipoles' part, which is summed by Ewald's method, is shared among its pair's periodic images, with weights that fall as the seventh power of their distance, and the shares are then adjusted to meet Born and Huang's conditions of rotational invariance and zero stress. That leaves the modes at the superlattice's own wavevectors as they were calculated.", "The optical frequencies at Γ are without the shift of the longitudinal modes, which takes none above the highest.", "The zone's boundary is listed only where a wave doubles the cell. The softest mode there has 35% of its kinetic energy on Ca, 32% on O, 20% on V and 13% on Si.", "The forces are those of its calculated ferromagnetic order at 0 K.", "Its d or f orbitals are ordered, and how its modes split depends on which of their states the search found.", "The dispersion's lines are in the reciprocal axes of the conventional cell, and run from Γ up to the wave that doubles the primitive cell. A point with * is interpolated, which is least sure for the lowest branches, and can make a real mode imaginary, or an imaginary one real. At ζ = 0 the longitudinal modes have their shift for that direction. Only the lowest and the highest modes are listed, and … stands for the rest.", "The remaining notes are on the crystal's structure and ground state.", "The crystal's structure is within 0.1 Å of space group Ia-3d.", "The crystal's relaxation began in space group Ia-3d with 80 atoms in the primitive cell, and didn't keep that symmetry.", "The magnetic order is undecided, since the lowest states are too close to rank with confidence.", "The gap depends on the order: in r²SCAN+U and on the same k-points, another state, with opposed spins and no net moment, has a gap that is 0.13 eV wider."]}, "run_times": {"this_property": ["r²SCAN+U single point, 385 runs (spin-polarised): from 2.0 min (80 atoms, 32 k-points) to 12 min (160 atoms, 16 k-points) on 16 vCPUs, summing to 33 h.", "PBEsol+U single point, 2 runs (80 atoms, 18 k-points, spin-polarised): 42 to 44 s each on 16 vCPUs (AMD EPYC).", "PBEsol+U search for the lowest filling of the orbitals (80 atoms, 8 k-points, spin-polarised, light settings): 18 min on 16 vCPUs (AMD EPYC).", "PBEsol+U relaxation, 2 runs (80 atoms, spin-polarised): 2.8 min (48 k-points, 2 steps) and 4.9 min (18 k-points, 16 steps) on 16 vCPUs (AMD EPYC).", "PBEsol+U single point with band energies, 2 runs (80 atoms, 48 k-points, spin-polarised): 80 s (bands at 7 k-points) and 2.2 min (bands at 36 k-points) on 16 vCPUs (AMD EPYC).", "PBEsol+U DFPT permittivity and Born charges with their ground state (80 atoms, 3×3×3 k-mesh, further k-points of its own for the field's response, spin-polarised): 30 min on 16 vCPUs (AMD EPYC).", "phonopy, phonon spectrum and thermal properties from given force constants (80 atoms): 51 s on 4 vCPUs (AMD EPYC).", "phonopy, phonon spectrum and thermal properties from given force constants (80 atoms): 6.0 min on 1 vCPU (Intel Xeon).", "phonopy, phonon density of states from given force constants (80 atoms): 45 s on 1 vCPU (Intel Xeon).", "phonopy, phonon dispersion from given force constants (80 atoms): 7 s on 1 vCPU (Intel Xeon).", "Together these used 545 vCPU-hours."]}}